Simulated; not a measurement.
{"series": "A free film of ZrO2 with faces that come from the fluorite cube's {110}, 8 layers of cations thick, at its crystal's own lattice, with 1 × (O replaced by 2 Cl) on each face of the cell", "what_changes": "the phase and its face", "about": "These values are gathered from the members' own records, and the series may have further members that aren't given here. A pair of members is compared in the methods that have both. The methods disagree on it if two put it in opposite orders, each by more than any stated margin, and it's otherwise too close to tell if one is within that margin. Signs are counted likewise. A percentage is null where the mean size is within the margin. Agreement between methods doesn't show that they're right.", "quantities": [{"quantity": "the mean surface energy of its two faces, against free HCl and H2O at 0 K, in J/m²", "methods_and_checks": ["Single points, in VASP unless another code is named, on r²SCAN+rVV10 structures that the learned potential PET-MAD searched, at 0 K with static nuclei. One-shot HSE06 is HSE06's energy and levels on r²SCAN+rVV10's orbitals, without self-consistency. It hasn't been checked against measurements. A search with twice the effort, from another seed, found a lower form, by over 0.02 J/m², in 3 of 34 films with an ending or moved ions that keep their phase. The largest gain was 0.09 J/m², or 8% of their mean surface energy. The records give the forms so found, but a film with no such start may have missed as much."], "members": [{"member": "monoclinic (P2₁/c), (-101)", "r²SCAN+rVV10": 0.629, "r²SCAN": 0.476, "PBEsol": 0.451, "LDA": 0.585, "one-shot HSE06": 0.377}, {"member": "monoclinic (P2₁/c), (011)", "r²SCAN+rVV10": 0.607, "r²SCAN": 0.472, "PBEsol": 0.449, "LDA": 0.553, "one-shot HSE06": 0.385}, {"member": "monoclinic (P2₁/c), (110)", "r²SCAN+rVV10": 0.734, "r²SCAN": 0.599, "PBEsol": 0.548, "LDA": 0.647, "one-shot HSE06": 0.512}, {"member": "polar orthorhombic (Pca2₁), (011)", "note": "It has left its phase, as it was cut. The bare film that its change counts from is only metastable, 0.37 J/m² over one that has left the phase, in r²SCAN+rVV10."}, {"member": "polar orthorhombic (Pca2₁), (101)", "note": "It has left its phase, as it was cut, and its middle fits the polar orthorhombic (Pca2₁) crystal. The bare film that its change counts from is only metastable, 0.24 J/m² over one that has left the phase, in r²SCAN+rVV10."}, {"member": "polar orthorhombic (Pca2₁), (110)", "r²SCAN+rVV10": 0.673, "r²SCAN": 0.527, "PBEsol": 0.488, "LDA": 0.593, "one-shot HSE06": 0.435}, {"member": "tetragonal (P4₂/nmc), (100)", "r²SCAN+rVV10": 0.67, "r²SCAN": 0.522, "PBEsol": 0.472, "LDA": 0.59, "one-shot HSE06": 0.433}, {"member": "tetragonal (P4₂/nmc), (112)", "note": "A film that we count as having left this phase is 0.10 J/m² lower in r²SCAN+rVV10. The bare film that its change counts from is only metastable, 0.11 J/m² over one that has left the phase, in r²SCAN+rVV10.", "r²SCAN+rVV10": 0.684, "r²SCAN": 0.529, "PBEsol": 0.498, "LDA": 0.631, "one-shot HSE06": 0.432}], "agreement": {"margin": 0.02, "all methods": {"on_each_member's_sign": {"agree": 6, "disagree": 0}, "on_each_pair's_order": {"agree": 8, "disagree": 0, "too_close_to_tell": 7}}, "r²SCAN against r²SCAN+rVV10": {"on_each_member's_sign": {"agree": 6, "disagree": 0}, "on_each_pair's_order": {"agree": 11, "disagree": 0, "too_close_to_tell": 4}, "mean_difference": -0.145, "mean_absolute_difference_as_percent_of_the_mean_size": 21.8, "mean_absolute_difference_in_changes_between_members_as_percent_of_their_mean_size": 19.4}, "PBEsol against r²SCAN+rVV10": {"on_each_member's_sign": {"agree": 6, "disagree": 0}, "on_each_pair's_order": {"agree": 11, "disagree": 0, "too_close_to_tell": 4}, "mean_difference": -0.182, "mean_absolute_difference_as_percent_of_the_mean_size": 27.3, "mean_absolute_difference_in_changes_between_members_as_percent_of_their_mean_size": 28.0}, "LDA against r²SCAN+rVV10": {"on_each_member's_sign": {"agree": 6, "disagree": 0}, "on_each_pair's_order": {"agree": 9, "disagree": 0, "too_close_to_tell": 6}, "mean_difference": -0.0663, "mean_absolute_difference_as_percent_of_the_mean_size": 10.0, "mean_absolute_difference_in_changes_between_members_as_percent_of_their_mean_size": 40.1}, "one-shot HSE06 against r²SCAN+rVV10": {"on_each_member's_sign": {"agree": 6, "disagree": 0}, "on_each_pair's_order": {"agree": 11, "disagree": 0, "too_close_to_tell": 4}, "mean_difference": -0.237, "mean_absolute_difference_as_percent_of_the_mean_size": 35.6, "mean_absolute_difference_in_changes_between_members_as_percent_of_their_mean_size": 30.0}}}, {"quantity": "the film's energy over the compound's usual crystal, against free HCl and H2O at 0 K, in meV per cation", "methods_and_checks": ["Single points, in VASP unless another code is named, on r²SCAN+rVV10 structures that the learned potential PET-MAD searched, at 0 K with static nuclei. One-shot HSE06 is HSE06's energy and levels on r²SCAN+rVV10's orbitals, without self-consistency. It hasn't been checked against measurements. A search with twice the effort, from another seed, found a lower form, by over 0.02 J/m², in 3 of 34 films with an ending or moved ions that keep their phase. The largest gain was 0.09 J/m², or 8% of their mean surface energy. The records give the forms so found, but a film with no such start may have missed as much."], "members": [{"member": "monoclinic (P2₁/c), (-101)", "r²SCAN+rVV10": 173.7, "r²SCAN": 131.5, "PBEsol": 124.4, "LDA": 161.4, "one-shot HSE06": 103.9}, {"member": "monoclinic (P2₁/c), (011)", "r²SCAN+rVV10": 179.5, "r²SCAN": 139.7, "PBEsol": 132.8, "LDA": 163.6, "one-shot HSE06": 114.0}, {"member": "monoclinic (P2₁/c), (110)", "r²SCAN+rVV10": 220.7, "r²SCAN": 180.2, "PBEsol": 164.7, "LDA": 194.6, "one-shot HSE06": 153.9}, {"member": "polar orthorhombic (Pca2₁), (011)", "note": "It has left its phase, as it was cut. The bare film that its change counts from is only metastable, 0.37 J/m² over one that has left the phase, in r²SCAN+rVV10.", "r²SCAN+rVV10": 256.8, "r²SCAN": 229.2, "PBEsol": 217.6, "LDA": 235.7, "one-shot HSE06": 222.3}, {"member": "polar orthorhombic (Pca2₁), (101)", "note": "It has left its phase, as it was cut, and its middle fits the polar orthorhombic (Pca2₁) crystal. The bare film that its change counts from is only metastable, 0.24 J/m² over one that has left the phase, in r²SCAN+rVV10.", "r²SCAN+rVV10": 232.8, "r²SCAN": 206.6, "PBEsol": 196.4, "LDA": 213.2, "one-shot HSE06": 192.2}, {"member": "polar orthorhombic (Pca2₁), (110)", "r²SCAN+rVV10": 229.8, "r²SCAN": 202.9, "PBEsol": 193.8, "LDA": 212.1, "one-shot HSE06": 188.6}, {"member": "tetragonal (P4₂/nmc), (100)", "r²SCAN+rVV10": 256.5, "r²SCAN": 232.1, "PBEsol": 216.3, "LDA": 226.8, "one-shot HSE06": 223.1}, {"member": "tetragonal (P4₂/nmc), (112)", "note": "A film that we count as having left this phase is 0.10 J/m² lower in r²SCAN+rVV10. The bare film that its change counts from is only metastable, 0.11 J/m² over one that has left the phase, in r²SCAN+rVV10.", "r²SCAN+rVV10": 258.2, "r²SCAN": 232.5, "PBEsol": 222.3, "LDA": 236.8, "one-shot HSE06": 221.3}], "agreement": {"margin": 3.0, "all methods": {"on_each_member's_sign": {"agree": 8, "disagree": 0}, "on_each_pair's_order": {"agree": 23, "disagree": 0, "too_close_to_tell": 5}}, "r²SCAN against r²SCAN+rVV10": {"on_each_member's_sign": {"agree": 8, "disagree": 0}, "on_each_pair's_order": {"agree": 24, "disagree": 0, "too_close_to_tell": 4}, "mean_difference": -31.7, "mean_absolute_difference_as_percent_of_the_mean_size": 14.0, "mean_absolute_difference_in_changes_between_members_as_percent_of_their_mean_size": 22.1}, "PBEsol against r²SCAN+rVV10": {"on_each_member's_sign": {"agree": 8, "disagree": 0}, "on_each_pair's_order": {"agree": 24, "disagree": 0, "too_close_to_tell": 4}, "mean_difference": -42.5, "mean_absolute_difference_as_percent_of_the_mean_size": 18.8, "mean_absolute_difference_in_changes_between_members_as_percent_of_their_mean_size": 22.0}, "LDA against r²SCAN+rVV10": {"on_each_member's_sign": {"agree": 8, "disagree": 0}, "on_each_pair's_order": {"agree": 23, "disagree": 0, "too_close_to_tell": 5}, "mean_difference": -20.5, "mean_absolute_difference_as_percent_of_the_mean_size": 9.1, "mean_absolute_difference_in_changes_between_members_as_percent_of_their_mean_size": 17.0}, "one-shot HSE06 against r²SCAN+rVV10": {"on_each_member's_sign": {"agree": 8, "disagree": 0}, "on_each_pair's_order": {"agree": 24, "disagree": 0, "too_close_to_tell": 4}, "mean_difference": -48.6, "mean_absolute_difference_as_percent_of_the_mean_size": 21.5, "mean_absolute_difference_in_changes_between_members_as_percent_of_their_mean_size": 46.2}}}, {"quantity": "the film's gap, in eV", "methods_and_checks": ["Single points, in VASP unless another code is named, on r²SCAN+rVV10 structures that the learned potential PET-MAD searched, at 0 K with static nuclei. One-shot HSE06 is HSE06's energy and levels on r²SCAN+rVV10's orbitals, without self-consistency. The crystals' ionisation energies in HSE06, one-shot or self-consistent, against 9 from photoemission on oxides and GaN: 7% off on average (our mark is 10%), and 3 are too large in size; the changes between them are 71% off (mark 50%), and 24 of 27 go the right way. This missed our marks. A search with twice the effort, from another seed, found a lower form, by over 0.02 J/m², in 3 of 34 films with an ending or moved ions that keep their phase. The largest gain was 0.09 J/m², or 8% of their mean surface energy. The records give the forms so found, but a film with no such start may have missed as much. One-shot gaps are wider than self-consistent ones by 10% in TiO2, 32% in CeO2, and within 5% of them in our other compounds that had both."], "members": [{"member": "monoclinic (P2₁/c), (-101)", "r²SCAN+rVV10": 3.72, "one-shot HSE06": 4.83}, {"member": "monoclinic (P2₁/c), (011)", "r²SCAN+rVV10": 4.12, "one-shot HSE06": 5.22}, {"member": "monoclinic (P2₁/c), (110)", "r²SCAN+rVV10": 3.84, "one-shot HSE06": 4.96}, {"member": "polar orthorhombic (Pca2₁), (011)", "note": "It has left its phase, as it was cut. The bare film that its change counts from is only metastable, 0.37 J/m² over one that has left the phase, in r²SCAN+rVV10.", "r²SCAN+rVV10": 3.99, "one-shot HSE06": 5.14}, {"member": "polar orthorhombic (Pca2₁), (101)", "note": "It has left its phase, as it was cut, and its middle fits the polar orthorhombic (Pca2₁) crystal. The bare film that its change counts from is only metastable, 0.24 J/m² over one that has left the phase, in r²SCAN+rVV10.", "r²SCAN+rVV10": 3.95, "one-shot HSE06": 5.08}, {"member": "polar orthorhombic (Pca2₁), (110)", "r²SCAN+rVV10": 3.94, "one-shot HSE06": 5.07}, {"member": "tetragonal (P4₂/nmc), (100)", "r²SCAN+rVV10": 3.89, "one-shot HSE06": 5.04}, {"member": "tetragonal (P4₂/nmc), (112)", "note": "A film that we count as having left this phase is 0.10 J/m² lower in r²SCAN+rVV10. The bare film that its change counts from is only metastable, 0.11 J/m² over one that has left the phase, in r²SCAN+rVV10.", "r²SCAN+rVV10": 3.89, "one-shot HSE06": 5.04}], "agreement": {"margin": 0.05, "one-shot HSE06 against r²SCAN+rVV10": {"on_each_member's_sign": {"agree": 8, "disagree": 0}, "on_each_pair's_order": {"agree": 18, "disagree": 0, "too_close_to_tell": 10}, "mean_difference": 1.13, "mean_absolute_difference_as_percent_of_the_mean_size": 28.8, "mean_absolute_difference_in_changes_between_members_as_percent_of_their_mean_size": 16.9}}}, {"quantity": "the crystal's ionisation energy through the film's faces, as their mean, in eV", "methods_and_checks": ["Single points, in VASP unless another code is named, on r²SCAN+rVV10 structures that the learned potential PET-MAD searched, at 0 K with static nuclei. One-shot HSE06 is HSE06's energy and levels on r²SCAN+rVV10's orbitals, without self-consistency. The crystals' ionisation energies in HSE06, one-shot or self-consistent, against 9 from photoemission on oxides and GaN: 7% off on average (our mark is 10%), and 3 are too large in size; the changes between them are 71% off (mark 50%), and 24 of 27 go the right way. This missed our marks. A search with twice the effort, from another seed, found a lower form, by over 0.02 J/m², in 3 of 34 films with an ending or moved ions that keep their phase. The largest gain was 0.09 J/m², or 8% of their mean surface energy. The records give the forms so found, but a film with no such start may have missed as much. One-shot gaps are wider than self-consistent ones by 10% in TiO2, 32% in CeO2, and within 5% of them in our other compounds that had both."], "members": [{"member": "monoclinic (P2₁/c), (-101)", "r²SCAN+rVV10": 9.0, "one-shot HSE06": 9.73}, {"member": "monoclinic (P2₁/c), (011)", "r²SCAN+rVV10": 8.74, "one-shot HSE06": 9.47}, {"member": "monoclinic (P2₁/c), (110)", "r²SCAN+rVV10": 8.8, "one-shot HSE06": 9.53}, {"member": "polar orthorhombic (Pca2₁), (011)", "note": "It has left its phase, as it was cut. The bare film that its change counts from is only metastable, 0.37 J/m² over one that has left the phase, in r²SCAN+rVV10."}, {"member": "polar orthorhombic (Pca2₁), (101)", "note": "It has left its phase, as it was cut, and its middle fits the polar orthorhombic (Pca2₁) crystal. The bare film that its change counts from is only metastable, 0.24 J/m² over one that has left the phase, in r²SCAN+rVV10."}, {"member": "polar orthorhombic (Pca2₁), (110)", "r²SCAN+rVV10": 8.78, "one-shot HSE06": 9.52}, {"member": "tetragonal (P4₂/nmc), (100)", "r²SCAN+rVV10": 8.99, "one-shot HSE06": 9.71}, {"member": "tetragonal (P4₂/nmc), (112)", "note": "A film that we count as having left this phase is 0.10 J/m² lower in r²SCAN+rVV10. The bare film that its change counts from is only metastable, 0.11 J/m² over one that has left the phase, in r²SCAN+rVV10.", "r²SCAN+rVV10": 9.16, "one-shot HSE06": 9.89}], "agreement": {"margin": 0.05, "one-shot HSE06 against r²SCAN+rVV10": {"on_each_member's_sign": {"agree": 6, "disagree": 0}, "on_each_pair's_order": {"agree": 12, "disagree": 0, "too_close_to_tell": 3}, "mean_difference": 0.73, "mean_absolute_difference_as_percent_of_the_mean_size": 8.2, "mean_absolute_difference_in_changes_between_members_as_percent_of_their_mean_size": 3.4}}}, {"quantity": "the energy of the change from the bare film, against free HCl and H2O at 0 K, in eV for each (O replaced by 2 Cl)", "methods_and_checks": ["Single points, in VASP unless another code is named, on r²SCAN+rVV10 structures that the learned potential PET-MAD searched, at 0 K with static nuclei. One-shot HSE06 is HSE06's energy and levels on r²SCAN+rVV10's orbitals, without self-consistency. It hasn't been checked against measurements. A search with twice the effort, from another seed, found a lower form, by over 0.02 J/m², in 3 of 34 films with an ending or moved ions that keep their phase. The largest gain was 0.09 J/m², or 8% of their mean surface energy. The records give the forms so found, but a film with no such start may have missed as much."], "members": [{"member": "monoclinic (P2₁/c), (-101)", "r²SCAN+rVV10": -2.263, "r²SCAN": -2.184, "PBEsol": -1.967, "LDA": -2.058, "one-shot HSE06": -2.188}, {"member": "monoclinic (P2₁/c), (011)", "r²SCAN+rVV10": -2.829, "r²SCAN": -2.645, "PBEsol": -2.466, "LDA": -2.69, "one-shot HSE06": -2.607}, {"member": "monoclinic (P2₁/c), (110)", "r²SCAN+rVV10": -2.351, "r²SCAN": -2.147, "PBEsol": -1.984, "LDA": -2.203, "one-shot HSE06": -2.07}, {"member": "polar orthorhombic (Pca2₁), (011)", "note": "It has left its phase, as it was cut. The bare film that its change counts from is only metastable, 0.37 J/m² over one that has left the phase, in r²SCAN+rVV10.", "r²SCAN+rVV10": -2.798, "r²SCAN": -2.557, "PBEsol": -2.392, "LDA": -2.69, "one-shot HSE06": -2.422}, {"member": "polar orthorhombic (Pca2₁), (101)", "note": "It has left its phase, as it was cut, and its middle fits the polar orthorhombic (Pca2₁) crystal. The bare film that its change counts from is only metastable, 0.24 J/m² over one that has left the phase, in r²SCAN+rVV10.", "r²SCAN+rVV10": -3.376, "r²SCAN": -3.147, "PBEsol": -2.975, "LDA": -3.297, "one-shot HSE06": -3.082}, {"member": "polar orthorhombic (Pca2₁), (110)", "r²SCAN+rVV10": -2.813, "r²SCAN": -2.613, "PBEsol": -2.409, "LDA": -2.62, "one-shot HSE06": -2.543}, {"member": "tetragonal (P4₂/nmc), (112)", "note": "A film that we count as having left this phase is 0.10 J/m² lower in r²SCAN+rVV10. The bare film that its change counts from is only metastable, 0.11 J/m² over one that has left the phase, in r²SCAN+rVV10.", "r²SCAN+rVV10": -2.827, "r²SCAN": -2.601, "PBEsol": -2.463, "LDA": -2.783, "one-shot HSE06": -2.541}], "agreement": {"margin": 0.03, "all methods": {"on_each_member's_sign": {"agree": 7, "disagree": 0}, "on_each_pair's_order": {"agree": 14, "disagree": 3, "too_close_to_tell": 4}}, "r²SCAN against r²SCAN+rVV10": {"on_each_member's_sign": {"agree": 7, "disagree": 0}, "on_each_pair's_order": {"agree": 15, "disagree": 1, "too_close_to_tell": 5}, "mean_difference": 0.195, "mean_absolute_difference_as_percent_of_the_mean_size": 7.1, "mean_absolute_difference_in_changes_between_members_as_percent_of_their_mean_size": 13.9}, "PBEsol against r²SCAN+rVV10": {"on_each_member's_sign": {"agree": 7, "disagree": 0}, "on_each_pair's_order": {"agree": 15, "disagree": 0, "too_close_to_tell": 6}, "mean_difference": 0.372, "mean_absolute_difference_as_percent_of_the_mean_size": 13.5, "mean_absolute_difference_in_changes_between_members_as_percent_of_their_mean_size": 10.4}, "LDA against r²SCAN+rVV10": {"on_each_member's_sign": {"agree": 7, "disagree": 0}, "on_each_pair's_order": {"agree": 15, "disagree": 0, "too_close_to_tell": 6}, "mean_difference": 0.131, "mean_absolute_difference_as_percent_of_the_mean_size": 4.8, "mean_absolute_difference_in_changes_between_members_as_percent_of_their_mean_size": 17.4}, "one-shot HSE06 against r²SCAN+rVV10": {"on_each_member's_sign": {"agree": 7, "disagree": 0}, "on_each_pair's_order": {"agree": 15, "disagree": 1, "too_close_to_tell": 5}, "mean_difference": 0.258, "mean_absolute_difference_as_percent_of_the_mean_size": 9.4, "mean_absolute_difference_in_changes_between_members_as_percent_of_their_mean_size": 24.6}}}, {"quantity": "the mean surface stress, in N/m", "methods_and_checks": ["Single points, in VASP unless another code is named, on r²SCAN+rVV10 structures that the learned potential PET-MAD searched, at 0 K with static nuclei. One-shot HSE06 is HSE06's energy and levels on r²SCAN+rVV10's orbitals, without self-consistency. It hasn't been checked against measurements. A search with twice the effort, from another seed, found a lower form, by over 0.02 J/m², in 3 of 34 films with an ending or moved ions that keep their phase. The largest gain was 0.09 J/m², or 8% of their mean surface energy. The records give the forms so found, but a film with no such start may have missed as much."], "members": [{"member": "monoclinic (P2₁/c), (-101)", "r²SCAN+rVV10": 1.05}, {"member": "monoclinic (P2₁/c), (011)", "r²SCAN+rVV10": -0.18}, {"member": "monoclinic (P2₁/c), (110)", "r²SCAN+rVV10": -0.46}, {"member": "polar orthorhombic (Pca2₁), (011)", "note": "It has left its phase, as it was cut. The bare film that its change counts from is only metastable, 0.37 J/m² over one that has left the phase, in r²SCAN+rVV10."}, {"member": "polar orthorhombic (Pca2₁), (101)", "note": "It has left its phase, as it was cut, and its middle fits the polar orthorhombic (Pca2₁) crystal. The bare film that its change counts from is only metastable, 0.24 J/m² over one that has left the phase, in r²SCAN+rVV10."}, {"member": "polar orthorhombic (Pca2₁), (110)", "r²SCAN+rVV10": -0.51}, {"member": "tetragonal (P4₂/nmc), (100)", "r²SCAN+rVV10": 0.56}, {"member": "tetragonal (P4₂/nmc), (112)", "note": "A film that we count as having left this phase is 0.10 J/m² lower in r²SCAN+rVV10. The bare film that its change counts from is only metastable, 0.11 J/m² over one that has left the phase, in r²SCAN+rVV10.", "r²SCAN+rVV10": 0.19}]}, {"quantity": "the vacuum's level beside the polarisation's negative face, over that beside its positive one, in eV", "methods_and_checks": ["Single points, in VASP unless another code is named, on r²SCAN+rVV10 structures that the learned potential PET-MAD searched, at 0 K with static nuclei. One-shot HSE06 is HSE06's energy and levels on r²SCAN+rVV10's orbitals, without self-consistency. It hasn't been checked against measurements. A search with twice the effort, from another seed, found a lower form, by over 0.02 J/m², in 3 of 34 films with an ending or moved ions that keep their phase. The largest gain was 0.09 J/m², or 8% of their mean surface energy. The records give the forms so found, but a film with no such start may have missed as much."], "members": [{"member": "polar orthorhombic (Pca2₁), (011)", "note": "It has left its phase, as it was cut. The bare film that its change counts from is only metastable, 0.37 J/m² over one that has left the phase, in r²SCAN+rVV10.", "r²SCAN+rVV10": 0.0, "r²SCAN": 0.0, "PBEsol": 0.0, "LDA": 0.0}, {"member": "polar orthorhombic (Pca2₁), (101)", "note": "It has left its phase, as it was cut, and its middle fits the polar orthorhombic (Pca2₁) crystal. The bare film that its change counts from is only metastable, 0.24 J/m² over one that has left the phase, in r²SCAN+rVV10.", "r²SCAN+rVV10": -0.01, "r²SCAN": -0.01, "PBEsol": -0.01, "LDA": -0.01}], "agreement": {"margin": 0.05, "all methods": {"on_each_member's_sign": {"agree": 0, "disagree": 0, "too_close_to_tell": 2}, "on_each_pair's_order": {"agree": 0, "disagree": 0, "too_close_to_tell": 1}}, "r²SCAN against r²SCAN+rVV10": {"on_each_member's_sign": {"agree": 0, "disagree": 0, "too_close_to_tell": 2}, "on_each_pair's_order": {"agree": 0, "disagree": 0, "too_close_to_tell": 1}, "mean_difference": 0.0, "mean_absolute_difference_as_percent_of_the_mean_size": null, "mean_absolute_difference_in_changes_between_members_as_percent_of_their_mean_size": null}, "PBEsol against r²SCAN+rVV10": {"on_each_member's_sign": {"agree": 0, "disagree": 0, "too_close_to_tell": 2}, "on_each_pair's_order": {"agree": 0, "disagree": 0, "too_close_to_tell": 1}, "mean_difference": 0.0, "mean_absolute_difference_as_percent_of_the_mean_size": null, "mean_absolute_difference_in_changes_between_members_as_percent_of_their_mean_size": null}, "LDA against r²SCAN+rVV10": {"on_each_member's_sign": {"agree": 0, "disagree": 0, "too_close_to_tell": 2}, "on_each_pair's_order": {"agree": 0, "disagree": 0, "too_close_to_tell": 1}, "mean_difference": 0.0, "mean_absolute_difference_as_percent_of_the_mean_size": null, "mean_absolute_difference_in_changes_between_members_as_percent_of_their_mean_size": null}}}]}